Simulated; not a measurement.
{"material": "amorphous Zn₇₄Sn₁₄Mg₁₂ oxide", "family": "amorphous oxide semiconductors", "design": {"base": "Zn", "second": "Mg", "second_percent": 12, "third": "Sn", "third_percent": 14, "fourth": null, "fourth_percent": 0}, "nominal_atomic_percent": {"Mg": 5.61, "O": 53.27, "Sn": 6.54, "Zn": 34.58}, "method": "One cell of this glass, which learned potentials quenched from the melt and DFT then relaxed. One cell's values scatter about the glass's. Springs kept the hot anions from pairing. So fast a quench leaves more disorder than a real glass has, and the composition may really crystallise or unmix. VASP then calculated the cells in r²SCAN+rVV10 at one k-point, without spin. A cell counts as relaxed if no force is over 0.15 eV/Å. A learned potential proposes how the ions follow a strain or a field, and directions in which it slides are pinned. That can leave one cell's modulus a fifth too high. The moduli are Voigt's averages, an upper bound. Neighbours are counted within 1.32 times the cation's usual distance to its three nearest anions, and their means are over the cations. The mean bond length averages each kind of bond's median. The formation energy is from the elements' crystals and molecules, whose runs had their own cutoff and k-meshes, with no correction. The electrons' responses are plain r²SCAN's. ε∞ is from our DFT code, by perturbation theory on a 3×3×3 mesh, with the cells as VASP had relaxed them. The ions' part of κ is VASP's, with Born charges from a finite field at one k-point. The spectrum is VASP's, of independent electrons on a 3×3×3 mesh, with the empty bands raised by HSE06's shift. Tauc's line is fitted where α is 30,000 to 200,000 per cm, and no gap is given where it ends well below the cells' lowest transitions. The index is at 633 nm, from our DFT code's ε∞, with that spectrum's dispersion.", "check_against_measurements": {"summary": "Against measurements on dense films and bulk glasses of oxides and oxynitrides, this method's mean error, and its root-mean-square error in a change, were: density 1% low and 5% (45 cases); Young's modulus 18% low and 21% (29 cases); index 1% high and 3% (34 cases); dielectric constant κ 3% low and 37% (76 cases); Tauc gap 13% low and 23% (31 cases, and 1 with no value). Over amorphous materials of all sorts, they were 1% high and 2% for 50 bond lengths, and 1% high and 13% for 53 coordination numbers. No formation energy or thermal conductivity was compared. Those cases had ε∞ from VASP's finite field at one k-point, so the index and κ with our DFT code's ε∞ haven't been compared with measurements.", "properties": {"density": {"bar": "met", "least_change_taken_as_resolved": "12%"}, "Young's modulus": {"bar": "missed, with an error in a change of 21% (23% among films), against a bar of 11% and 64% for predicting no change", "least_change_taken_as_resolved": "26%"}, "refractive index": {"bar": "missed, with an error in a change of 4.1% among films, against a bar of 3.5% and 19% for predicting no change", "least_change_taken_as_resolved": "7%"}, "dielectric constant κ": {"bar": "missed, with an error in a change of 37% (45% among films), against a bar of 15% and 90% for predicting no change", "least_change_taken_as_resolved": "57%"}, "mean bond length": {"bar": "missed, with an error in a change of 2.7% among films, against a bar of 2% and 22% for predicting no change", "least_change_taken_as_resolved": "4%"}, "mean coordination number": {"bar": "missed, with an error in a change of 13% (15% among films), against a bar of 10% and 69% for predicting no change", "least_change_taken_as_resolved": "17%"}}}, "atoms_in_the_cell": {"Mg": 5, "O": 54, "Sn": 7, "Zn": 35}, "density_g_per_cm3": 5.691, "youngs_modulus_gpa": 117.081, "mean_coordination": 4.532, "mean_bond_length_angstrom": 2.008, "formation_energy_ev_per_atom": -1.739, "static_dielectric_constant": 12.783, "refractive_index": 2.1, "bulk_modulus_gpa": 122.587, "shear_modulus_gpa": 43.66, "electronic_dielectric_constant": 4.167, "hse06_gap_between_levels_at_gamma_ev": 2.419, "failures": [], "structure_from_the_learned_potential": {"cubic_cell_side_angstrom": 10.656, "positions_angstrom": {"Mg": [[2.206, 7.391, 8.948], [9.924, 2.288, 3.204], [1.303, 2.531, 6.384], [4.813, 1.184, 1.307], [1.886, 4.386, 3.253]], "O": [[1.285, 2.586, 2.646], [0.799, 3.393, 10.244], [10.333, 2.317, 5.145], [4.443, 10.136, 0.316], [6.595, 9.546, 9.083], [9.669, 0.377, 2.622], [6.197, 3.399, 10.494], [8.921, 4.095, 9.66], [2.093, 0.851, 5.593], [3.617, 6.643, 5.164], [2.675, 5.725, 7.985], [0.08, 3.798, 7.487], [3.889, 8.13, 2.517], [6.121, 6.597, 6.965], [4.17, 7.868, 8.177], [9.631, 9.705, 5.574], [7.842, 2.228, 3.9], [9.215, 1.324, 10.308], [3.629, 9.27, 5.354], [6.84, 6.416, 9.357], [5.003, 2.672, 2.599], [4.912, 1.478, 5.31], [9.994, 8.769, 0.423], [3.66, 2.597, 0.303], [6.453, 9.996, 3.693], [0.57, 5.686, 2.305], [6.796, 0.886, 1.187], [3.467, 0.374, 2.713], [0.449, 6.295, 10.098], [2.869, 2.815, 7.712], [2.231, 4.09, 5.218], [5.105, 4.18, 7.925], [6.17, 7.281, 4.433], [3.189, 10.52, 8.143], [9.167, 3.444, 1.738], [6.618, 9.243, 6.457], [6.832, 8.221, 1.202], [8.729, 6.08, 1.199], [8.356, 1.635, 7.514], [6.213, 5.298, 2.194], [0.797, 7.135, 5.256], [2.381, 8.018, 0.2], [4.365, 5.695, 10.522], [1.021, 8.733, 8.033], [1.499, 0.244, 0.357], [9.088, 7.325, 7.853], [9.056, 8.088, 3.546], [1.32, 8.855, 2.756], [8.761, 5.194, 4.458], [3.504, 5.108, 2.376], [5.584, 1.536, 8.073], [0.389, 1.079, 7.886], [7.883, 4.389, 6.905], [5.495, 4.411, 5.066]], "Sn": [[4.99, 7.954, 6.048], [9.873, 2.458, 8.808], [10.179, 4.796, 0.528], [4.969, 6.01, 8.611], [4.869, 4.097, 1.151], [2.813, 9.611, 1.414], [6.011, 2.695, 4.26]], "Zn": [[8.074, 4.798, 2.679], [10.099, 7.875, 9.385], [9.725, 0.826, 6.275], [10.378, 9.573, 3.709], [8.698, 8.015, 1.671], [10.148, 6.465, 3.904], [7.721, 0.52, 2.834], [3.438, 6.71, 1.226], [7.108, 5.632, 5.535], [10.145, 0.058, 0.74], [5.818, 8.339, 2.801], [6.632, 9.899, 0.282], [1.696, 4.206, 8.658], [9.396, 3.822, 5.852], [1.462, 10.632, 9.051], [2.14, 9.846, 6.606], [6.971, 0.219, 7.708], [2.512, 7.993, 4.13], [6.845, 6.325, 0.581], [8.391, 5.491, 8.423], [7.795, 2.476, 0.439], [4.589, 9.626, 9.083], [7.265, 8.034, 8.076], [2.144, 1.355, 3.809], [2.011, 5.855, 6.104], [0.718, 7.436, 1.229], [4.825, 5.796, 3.764], [1.805, 2.209, 0.792], [4.443, 2.703, 9.174], [6.785, 3.036, 7.698], [3.895, 1.257, 6.966], [3.873, 3.997, 6.355], [4.652, 10.537, 4.244], [7.758, 8.946, 4.854], [10.378, 8.167, 6.566]]}}, "structure_relaxed_by_dft": {"cubic_cell_side_angstrom": 10.62, "positions_angstrom": {"Mg": [[2.204, 7.366, 8.919], [9.903, 2.285, 3.197], [1.301, 2.527, 6.366], [4.798, 1.174, 1.31], [1.879, 4.37, 3.243]], "O": [[1.274, 2.584, 2.641], [0.798, 3.374, 10.206], [10.32, 2.31, 5.124], [4.434, 10.103, 0.319], [6.601, 9.52, 9.055], [9.647, 0.385, 2.618], [6.176, 3.398, 10.445], [8.883, 4.078, 9.635], [2.073, 0.837, 5.589], [3.606, 6.609, 5.148], [2.675, 5.709, 7.954], [0.087, 3.802, 7.458], [3.875, 8.097, 2.513], [6.098, 6.574, 6.938], [4.156, 7.847, 8.152], [9.594, 9.671, 5.553], [7.836, 2.221, 3.914], [9.178, 1.316, 10.266], [3.601, 9.235, 5.334], [6.813, 6.388, 9.327], [5.006, 2.659, 2.589], [4.861, 1.502, 5.287], [9.956, 8.74, 0.414], [3.65, 2.574, 0.306], [6.426, 9.98, 3.685], [0.584, 5.664, 2.295], [6.771, 0.894, 1.19], [3.45, 0.384, 2.701], [0.453, 6.264, 10.052], [2.852, 2.801, 7.685], [2.22, 4.062, 5.194], [5.088, 4.153, 7.893], [6.156, 7.26, 4.416], [3.171, 10.468, 8.126], [9.14, 3.427, 1.738], [6.581, 9.228, 6.431], [6.8, 8.188, 1.193], [8.709, 6.061, 1.196], [8.325, 1.638, 7.483], [6.191, 5.275, 2.187], [0.803, 7.116, 5.229], [2.367, 7.991, 0.196], [4.322, 5.658, 10.476], [1.01, 8.695, 8.004], [1.492, 0.237, 0.364], [9.051, 7.292, 7.811], [9.019, 8.065, 3.534], [1.309, 8.82, 2.745], [8.743, 5.18, 4.443], [3.485, 5.083, 2.368], [5.558, 1.514, 8.046], [0.389, 1.081, 7.855], [7.856, 4.373, 6.877], [5.475, 4.404, 5.045]], "Sn": [[4.965, 7.931, 6.028], [9.834, 2.454, 8.773], [10.153, 4.774, 0.526], [4.947, 5.983, 8.576], [4.845, 4.079, 1.144], [2.801, 9.576, 1.413], [6.003, 2.69, 4.255]], "Zn": [[8.044, 4.78, 2.671], [10.071, 7.851, 9.34], [9.7, 0.824, 6.241], [10.35, 9.544, 3.696], [8.661, 7.995, 1.662], [10.117, 6.451, 3.877], [7.707, 0.528, 2.827], [3.412, 6.678, 1.22], [7.094, 5.627, 5.51], [10.107, 0.061, 0.735], [5.796, 8.326, 2.792], [6.615, 9.87, 0.284], [1.701, 4.197, 8.641], [9.378, 3.818, 5.833], [1.455, 10.61, 9.03], [2.113, 9.792, 6.593], [6.953, 0.216, 7.661], [2.488, 7.95, 4.119], [6.823, 6.296, 0.58], [8.367, 5.468, 8.395], [7.766, 2.472, 0.433], [4.592, 9.596, 9.055], [7.236, 8.001, 8.054], [2.144, 1.364, 3.81], [1.997, 5.821, 6.083], [0.707, 7.413, 1.225], [4.807, 5.784, 3.741], [1.8, 2.194, 0.796], [4.422, 2.686, 9.143], [6.756, 3.027, 7.68], [3.863, 1.232, 6.944], [3.874, 3.969, 6.319], [4.622, 10.511, 4.236], [7.731, 8.915, 4.839], [10.332, 8.131, 6.536]]}}, "run_times": ["r²SCAN response to a field in our DFT code, 4 runs (98 to 101 atoms): 25 to 33 s each on one H100."]}